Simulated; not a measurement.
{"formula": "Ag2CuMnO4", "space_group": "P2/m", "property": "magnetic ground state among collinear orders", "method": {"name": "r²SCAN+U (U = 1.7 eV on Mn)", "program": "dft", "known_error": "On oxides and halides with a U in our tests, it told rightly whether a magnet has a net moment or is an antiferromagnet in 158 of 184, missed measured ordered moments by 0.3 μB on average, and gave an order to 10 of 11 that really have none. Its competing phases and elements may have used one too. Put on one zero, their energies agreed within 0.13 meV per atom in nine of ten, but about one magnetic run in fifty ended in another state."}, "notes": ["The moments are spins alone, and a site's is that within a sphere whose radius is about 0.4 of its atom's shortest bond.", "A label such as O1 counts that element's sites, in the structure's order.", "r²SCAN binds monovalent Cu in oxides too weakly against divalent Cu and the metal, by about 0.1 eV for each Cu atom in our test against measurement. So it makes Cu₂O unstable against CuO and Cu, though the real one is stable."], "caution": "Some of these results are doubtful; see the notes after them.", "values": {"magnetic_order": "antiferromagnetic", "kind_of_order_is_decided_in_this_method": false, "net_moment_μB_per_formula_unit": 0.0, "site_moments_μB": {"Cu": [0.66, -0.66], "Mn": [2.69, -2.69], "O1": [0.19, -0.19], "O2": [0.03, -0.03]}, "list_of_orders": [{"order": "the ground state's order (spins opposed in none of the Cu–Cu pairs at 2.90 Å, all of the Cu–Mn pairs at 3.08 Å, none of the Cu–Cu pairs at 5.44 Å and none of the Cu–Mn pairs at 6.29 Å)", "energy_meV_per_magnetic_atom": -47}, {"order": "Cu opposed to Mn (spins opposed in none of the Cu–Cu pairs at 2.90 Å, all of the Cu–Mn pairs at 3.08 Å, none of the Cu–Cu pairs at 5.44 Å and all of the Cu–Mn pairs at 6.29 Å)", "energy_meV_per_magnetic_atom": -47}, {"order": "spins opposed in all of the Cu–Cu pairs at 2.90 Å, half of the Cu–Mn pairs at 3.08 Å, all of the Cu–Cu pairs at 5.44 Å and half of the Cu–Mn pairs at 6.29 Å", "energy_meV_per_magnetic_atom": -14.6}, {"order": "parallel spins", "energy_meV_per_magnetic_atom": 0}]}, "structure": {"cell": {"a": 5.434, "b": 2.9, "c": 6.46, "beta": 109.58}, "sites": [["Ag", "1a", 0, 0, 0], ["Ag", "1e", 0.5, 0.5, 0], ["Cu", "1f", 0, 0.5, 0.5], ["Mn", "1g", 0.5, 0, 0.5], ["O", "2m", 0.1261, 0, 0.353], ["O", "2n", 0.4552, 0.5, 0.6742]], "relaxed_in": "r²SCAN+U (U = 1.7 eV on Mn)", "starting_structure": "a calculated one from the Materials Project"}, "ground_state": {"method": "r²SCAN+U", "program": "dft", "energy_above_hull_meV_per_atom": 5}, "notes_on_the_results": {"notes": ["By their coarse meshes of k-points, the list's energies can be several meV off.", "The crystal lies 5 meV per atom above another structure of this formula, one from our own calculations in space group C2/m.", "The magnetic order is undecided, since the lowest states are too close to rank with confidence. One of them has a net moment of 2.0 μB per formula unit, and the values are for another. Spins are parallel out to 2.90 Å, and opposed in all of the Cu–Mn pairs at 3.08 Å.", "This is the lowest state found from 13 collinear starts. The list's distances and energies, per Cu or Mn atom, are from rougher runs with fewer k-points, on the structure relaxed from parallel spins. With the two compared states relaxed and with the full k-points, this state lies 49 meV per Cu or Mn atom below parallel spins. The gap depends on the order: in r²SCAN+U and on the same k-points, another state, with a net moment of 2.0 μB per formula unit, has no gap. The list leaves out further states, from −13.5 up. In the list, the state at 0 is a metal.", "The electrons with a U may settle in several states, and this is the lowest that a search found in this cell.", "The crystal has moments on Cu, which has no U, and in our tests on such compounds the gap in r²SCAN+U was typically a third of HSE06's."]}}